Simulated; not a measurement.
{"formula": "Y2CoZn", "space_group": "P2_1/m", "property": "plasma frequency and Fermi velocity", "method": {"name": "r²SCAN", "program": "The DFT code and BoltzTraP2 26.3.1", "known_error": "In our tests on 28 metals, its plasma frequencies missed the measured ones by 13% in the median and were mostly too high, most of all in the magnets Fe and FeSn, at 1.7 and 2.6 times the measured."}, "notes": ["BoltzTraP2 interpolated the bands from 872 irreducible k-points. The sums over the Fermi surface are at 300 K, without spin–orbit coupling. The plasma frequency is Drude's, unscreened. All electrons are taken to have one mean free path λ, which isn't calculated. Correlations that make electrons heavier are left out.", "These are the figures of the magnetic order that is given, and can change much with that order.", "The remaining notes are on the crystal's structure and ground state.", "r²SCAN puts the magnetic metals Cr, Fe and Co too low in energy beside many of their compounds, so one that has been made can seem unstable, most of all where that element is among its competing phases.", "r²SCAN can give a metal moments that are too large, or that the real one lacks, and can choose the wrong order."], "caution": "The crystal's structure or ground state is in some doubt; see the notes after the results.", "structure": {"cell": {"a": 5.833, "b": 4.079, "c": 7.892, "beta": 110.7}, "sites": [["Y", "2e", 0.2111, 0.25, 0.4387], ["Y", "2e", 0.2213, 0.25, 0.9178], ["Co", "2e", 0.6274, 0.25, 0.2812], ["Zn", "2e", 0.6412, 0.25, 0.7834]], "relaxed_in": "r²SCAN", "starting_structure": "a calculated one from the Alexandria database"}, "values": {"plasma_frequency_eV": 2.14, "rms_fermi_velocity_1e5_m_per_s": 2.34, "resistivity_times_mean_free_path_1e-16_ohm_m2": 27.6, "lowest_plasma_frequency_eV": 1.53, "highest_plasma_frequency_eV": 2.68, "resistivity_times_mean_free_path_along_best_axis_1e-16_ohm_m2": 19.0, "resistivity_times_mean_free_path_along_worst_axis_1e-16_ohm_m2": 45.5}, "ground_state": {"method": "r²SCAN", "program": "dft", "energy_above_hull_meV_per_atom": 82, "magnetic_order": "antiferromagnetic"}, "notes_on_the_results": {"notes": ["The plasma frequency is 2.68 eV along b, 2.05 at 2° from a and 1.53 at 2° from the normal to the ab plane, with a root mean square of 2.14. On their own k-mesh, these sums have 0.70 states per eV and atom at the Fermi level.", "The resistivity times λ is 19.0 × 10⁻¹⁶ Ω m² along b, 29.4 along a and 45.5 normal to the ab plane, with a harmonic mean of 27.6.", "The remaining notes are on the crystal's structure and ground state.", "Another structure of this formula, one built by analogy in space group Fm-3m, lies 58 meV per atom below the crystal."]}, "run_times": {"this_property": ["r²SCAN single point with band energies, 5 runs (8 atoms, 528 k-points, spin-polarised): from 35 s (bands at 124 k-points) to 2.6 min (bands at 872 k-points) on 16 vCPUs, summing to 6.3 min.", "BoltzTraP2, band interpolation and Boltzmann transport, 3 runs (8 atoms, 14 bands): from 5 s (124 irreducible k-points) to 7 s (872 irreducible k-points) on 4 vCPUs (AMD EPYC), summing to 17 s.", "Together these used 1.7 vCPU-hours."]}}